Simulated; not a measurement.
{"material": "amorphous SiO₂/largely crystalline HfO₂ with an oxide layer of 75% Sr and 25% Sc", "family": "dipole layers between amorphous silica and largely crystalline hafnia", "design": {"dopant": "Sc", "codopant": "Sr", "share": 75}, "added_cations_1e14_per_cm2": {"Sc": 1.81, "Sr": 5.44}, "method": "Learned potentials made this structure. NEP89 quenched the two films, and PET-MAD relaxed them, and then, with every mass set to 25 u, melted the middle of the stack at 5000 K, held it at 3200 K for 4.5 ps, cooled it to 1400 K in 9 ps and then to 100 K, and relaxed it. r²SCAN at 500 eV (PAW, Γ point, dipole correction) then relaxed it for up to 12 steps, towards 0.12 eV/Å. Atoms tagged 0 stayed where the potentials put them, and those tagged 2 moved as one body. The undoped stacks' and crystalline oxides' values were calculated beforehand in the DFT code, with the same PAW files. A threshold shift is the vacuum step of a blank, which is the same stack with a layer of HfO₂, less this stack's.", "check_against_measurements": "This method missed its check: for six elements, differences between mean shifts were 0.32 V off, where 0.25 was allowed and predicting no change gives 0.44. That supports a large change's direction, and not its size. The other quantities are unchecked. Measured with Sc alone, in other stacks: −0.05 V for a whole film of its oxide, with fixed charge taken out (Adachi et al., ECS Transactions 11(4), 157, 2007). Measured with Sr alone, in other stacks: the most negative of five caps of unknown dose (Kirsch et al., Applied Physics Letters, 2008), whose shifts were 0.25 to 0.6 V in size (Sivasubramani et al., VLSI Symposium 2007).", "limits": "There is no silicon channel, gate metal or fixed charge, and the layer was put at the interface by hand. The potentials have no explicit long-range electrostatics. PET-MAD's energies favour large dipoles more than r²SCAN's do, so it probably exaggerates differences between layers. The slab's free faces can set its gap. The melt's height is fixed by an assumed volume for each oxide, which the added thickness mostly repeats.", "note": "This is one small glass. Its step scatters from glass to glass by 0.6 to 1.2 V, depending on the layer, so only the mean of many is a prediction. A state's shares are as the DFT code divides it among the atoms, and another division would give other shares.", "zero_of_the_shifts": "The blank only adds HfO₂ to HfO₂, which should shift nothing, yet its vacuum step lies 0.26 ± 0.05 V from that of the stack with no layer, for an unknown cause. So the zero of these shifts is unsure by about that much, and those from the blank were mostly more negative than the measured ones.", "threshold_shift_of_all_cells_V": {"mean": -0.955, "standard_error": 0.077, "cells": 127, "mean_from_the_stack_with_no_layer": -0.691}, "r2SCAN": {"vacuum_step_hafnia_less_silica_eV": 0.424, "slab_gap_eV": 3.443, "highest_filled_state_shares": {"Si": 0.0, "O": 0.96, "Hf": 0.04, "Sr": 0.0, "Sc": 0.0}, "lowest_empty_state_shares": {"Si": 0.29, "O": 0.67, "Hf": 0.01, "Sr": 0.03, "Sc": 0.0}, "threshold_shift_V": -1.82, "largest_force_left_eV_per_angstrom": 0.193, "dopants": {"Sc": {"effective_coordination_number": 4.57, "oxygen_bond_angstrom": 2.043, "share_of_its_oxygens_on_Si": 0.33, "share_of_its_oxygens_on_Hf": 0.56}, "Sr": {"effective_coordination_number": 6.12, "oxygen_bond_angstrom": 2.591, "share_of_its_oxygens_on_Si": 0.31, "share_of_its_oxygens_on_Hf": 0.72}}, "Si_O_Si_bridges": 45, "oxygens_on_one_Si": 6, "O_O_bonds": 0}, "structure_from_the_learned_potentials": {"cell_angstrom": [10.5, 10.5, 29.0], "elements": "Si O O Si O O O O O O O O O O Si O O O O Si O Si O Si O O O Si O O Si O Si Si O O O O O Si O O Si Si Si Si Si O O O O O O Si Si O O O Si Si Si Si O O O O O O Si Si O O O O Hf O O Hf Hf O O Hf O O O O O Hf Hf O O Hf Hf O O Hf O O O O O Hf O O O Hf Hf Hf O O Hf O O O Hf O O O O O O O O Hf O Hf Hf Hf Hf O O O O O O O O Hf Hf Hf Hf O O O O O Sr Sr Sr O O Sc Sr O O Sr O Sr O O Sc", "tags": "10011111001101001000000010101101100110010001010000011001001111001111100122122122222111111222112121112121222112121222112211221121211122121222111111111111111111111", "positions_angstrom": [[5.497, 5.14, 9.992], [6.033, 1.217, 6.382], [3.886, 8.082, 8.698], [3.06, 4.882, 11.869], [2.494, 1.594, 10.086], [10.31, 7.36, 11.628], [10.443, 0.959, 9.48], [9.195, 4.949, 11.696], [4.447, 2.524, 8.109], [1.002, 2.716, 5.345], [2.898, 3.512, 12.728], [8.084, 2.498, 12.018], [8.086, 0.843, 8.068], [1.316, 7.998, 9.747], [3.244, 1.565, 8.638], [6.092, 9.52, 7.914], [1.505, 5.359, 11.694], [9.304, 9.105, 8.117], [6.905, 5.936, 6.111], [1.547, 9.244, 5.949], [5.449, 5.414, 8.361], [9.769, 4.477, 8.578], [0.288, 3.91, 7.478], [2.596, 6.413, 6.072], [4.435, 0.272, 12.589], [10.462, 9.365, 5.67], [9.304, 9.466, 10.409], [6.982, 0.121, 7.084], [6.217, 6.243, 13.706], [6.737, 4.181, 10.474], [2.14, 1.703, 5.96], [0.728, 3.191, 14.398], [5.343, 6.755, 12.46], [4.805, 9.402, 8.885], [7.857, 9.764, 6.016], [9.03, 3.424, 9.577], [4.013, 4.614, 10.54], [8.753, 5.523, 7.888], [1.642, 5.239, 5.474], [1.662, 2.527, 13.255], [5.622, 3.816, 6.21], [9.032, 7.354, 6.053], [8.516, 5.862, 6.324], [7.68, 1.261, 13.107], [4.952, 2.414, 6.558], [1.074, 1.034, 10.702], [9.152, 8.893, 6.482], [4.192, 6.049, 6.053], [2.104, 0.169, 5.408], [2.278, 7.878, 5.367], [9.487, 4.816, 5.463], [6.509, 1.761, 14.15], [1.134, 9.976, 11.347], [5.515, 5.344, 6.725], [2.284, 7.912, 8.449], [5.374, 9.574, 10.367], [2.138, 6.531, 7.627], [2.01, 1.713, 7.596], [9.213, 10.453, 9.03], [0.227, 8.717, 10.738], [0.037, 5.755, 11.136], [8.233, 3.731, 10.989], [3.814, 0.082, 8.476], [1.738, 9.137, 7.553], [0.11, 5.474, 9.566], [8.89, 0.715, 13.989], [5.788, 6.471, 10.913], [2.303, 1.186, 13.91], [5.578, 9.887, 11.94], [0.465, 4.179, 5.888], [3.65, 2.209, 5.611], [5.272, 8.384, 12.631], [7.278, 10.094, 23.588], [2.03, 3.083, 23.606], [6.625, 8.563, 19.317], [2.03, 10.087, 23.594], [4.473, 6.58, 23.655], [2.783, 7.669, 19.73], [5.902, 3.083, 22.114], [9.717, 3.087, 23.652], [7.277, 3.09, 23.582], [0.657, 10.088, 22.122], [9.719, 6.59, 23.646], [7.412, 4.724, 18.541], [4.951, 4.809, 17.406], [7.563, 6.139, 16.209], [3.255, 2.945, 18.985], [4.864, 1.442, 19.257], [5.478, 4.938, 19.27], [2.03, 6.59, 23.604], [4.473, 3.078, 23.65], [0.659, 3.089, 22.131], [1.589, 4.712, 19.338], [5.846, 3.078, 20.034], [10.042, 4.838, 21.836], [4.049, 9.136, 17.168], [2.066, 8.335, 21.642], [3.29, 0.336, 18.409], [5.835, 10.308, 20.032], [4.334, 10.414, 15.633], [7.314, 8.337, 21.637], [8.762, 6.032, 17.852], [10.041, 8.339, 21.83], [0.956, 6.581, 19.934], [2.069, 4.84, 21.649], [8.572, 8.338, 23.219], [3.322, 1.33, 23.227], [9.889, 9.162, 18.794], [4.458, 8.457, 19.071], [7.316, 4.845, 21.633], [1.532, 1.273, 18.851], [4.473, 10.08, 23.652], [8.432, 7.524, 19.122], [9.719, 10.088, 23.645], [8.569, 1.338, 23.216], [7.313, 1.338, 21.63], [0.784, 10.044, 20.003], [6.027, 6.693, 20.018], [10.041, 1.341, 21.832], [4.786, 1.331, 21.83], [4.076, 7.701, 15.714], [3.423, 5.822, 19.529], [4.791, 4.834, 21.839], [3.322, 8.33, 23.228], [6.116, 8.644, 17.266], [6.168, 7.371, 15.519], [8.569, 4.838, 23.219], [1.234, 7.033, 16.403], [5.904, 10.084, 22.12], [0.155, 0.206, 17.695], [8.163, 10.055, 18.735], [2.24, 8.18, 17.825], [2.066, 1.343, 21.642], [4.79, 8.332, 21.837], [10.225, 4.705, 18.277], [7.279, 6.589, 23.598], [9.0, 2.771, 16.54], [0.66, 6.588, 22.127], [5.908, 6.584, 22.124], [3.325, 4.831, 23.232], [0.14, 3.782, 16.326], [6.034, 1.669, 17.754], [0.777, 2.067, 11.916], [0.717, 2.91, 19.924], [3.802, 6.15, 12.619], [4.278, 3.048, 15.393], [0.33, 0.617, 15.335], [9.187, 7.228, 14.132], [6.633, 3.688, 16.009], [10.28, 5.706, 15.724], [7.39, 8.642, 14.835], [4.417, 1.429, 14.34], [8.282, 2.443, 19.237], [7.04, 0.041, 12.164], [1.983, 5.123, 17.194], [7.308, 0.178, 16.196], [10.123, 7.77, 17.3], [3.025, 9.024, 13.72], [1.04, 8.211, 14.854], [1.475, 2.419, 17.09], [3.388, 3.624, 16.982]]}, "structure_after_r2SCAN": {"cell_angstrom": [10.5, 10.5, 29.0], "elements": "Si O O Si O O O O O O O O O O Si O O O O Si O Si O Si O O O Si O O Si O Si Si O O O O O Si O O Si Si Si Si Si O O O O O O Si Si O O O Si Si Si Si O O O O O O Si Si O O O O Hf O O Hf Hf O O Hf O O O O O Hf Hf O O Hf Hf O O Hf O O O O O Hf O O O Hf Hf Hf O O Hf O O O Hf O O O O O O O O Hf O Hf Hf Hf Hf O O O O O O O O Hf Hf Hf Hf O O O O O Sr Sr Sr O O Sc Sr O O Sr O Sr O O Sc", "tags": "10011111001101001000000010101101100110010001010000011001001111001111100122122122222111111222112121112121222112121222112211221121211122121222111111111111111111111", "positions_angstrom": [[5.466, 5.204, 9.987], [6.033, 1.217, 6.382], [3.886, 8.082, 8.698], [2.979, 4.992, 11.729], [2.491, 1.614, 10.069], [10.242, 7.416, 11.58], [10.451, 0.97, 9.38], [9.105, 4.981, 11.615], [4.447, 2.524, 8.109], [1.002, 2.716, 5.345], [2.914, 3.571, 12.504], [8.111, 2.485, 11.871], [8.086, 0.843, 8.068], [1.322, 8.026, 9.749], [3.244, 1.565, 8.638], [6.092, 9.52, 7.914], [1.407, 5.371, 11.639], [9.304, 9.105, 8.117], [6.905, 5.936, 6.111], [1.547, 9.244, 5.949], [5.449, 5.414, 8.361], [9.769, 4.477, 8.578], [0.288, 3.91, 7.478], [2.596, 6.413, 6.072], [4.434, 0.524, 12.381], [10.462, 9.365, 5.67], [9.286, 9.524, 10.396], [6.982, 0.121, 7.084], [5.902, 6.348, 13.705], [6.686, 4.222, 10.456], [2.14, 1.703, 5.96], [0.667, 3.51, 14.071], [5.157, 6.891, 12.403], [4.805, 9.402, 8.885], [7.857, 9.764, 6.016], [8.986, 3.419, 9.512], [3.95, 4.72, 10.423], [8.753, 5.523, 7.888], [1.642, 5.239, 5.474], [1.592, 2.727, 13.029], [5.622, 3.816, 6.21], [9.032, 7.354, 6.053], [8.516, 5.862, 6.324], [7.606, 1.343, 12.972], [4.952, 2.414, 6.558], [1.041, 1.086, 10.618], [9.152, 8.893, 6.482], [4.192, 6.049, 6.053], [2.104, 0.169, 5.408], [2.278, 7.878, 5.367], [9.487, 4.816, 5.463], [6.45, 2.023, 13.9], [1.111, 10.039, 11.293], [5.515, 5.344, 6.725], [2.284, 7.912, 8.449], [5.419, 9.607, 10.318], [2.138, 6.531, 7.627], [2.01, 1.713, 7.596], [9.205, 10.469, 9.007], [0.206, 8.752, 10.713], [-0.056, 5.804, 11.127], [8.194, 3.765, 10.914], [3.814, 0.082, 8.476], [1.738, 9.137, 7.553], [0.07, 5.506, 9.552], [8.728, 0.722, 13.928], [5.729, 6.537, 10.905], [2.231, 1.427, 13.74], [5.524, 9.993, 11.878], [0.465, 4.179, 5.888], [3.65, 2.209, 5.611], [5.036, 8.517, 12.506], [7.153, 10.682, 23.206], [1.905, 3.671, 23.223], [6.484, 9.094, 19.032], [1.905, 10.675, 23.211], [4.348, 7.168, 23.272], [2.556, 8.327, 19.387], [5.778, 3.671, 21.732], [9.592, 3.675, 23.269], [7.152, 3.678, 23.199], [0.532, 10.676, 21.739], [9.594, 7.178, 23.263], [7.237, 5.209, 18.182], [4.94, 5.655, 16.833], [7.596, 6.69, 15.923], [3.464, 3.893, 18.545], [4.8, 2.054, 18.88], [5.231, 5.485, 18.819], [1.905, 7.178, 23.222], [4.349, 3.666, 23.267], [0.534, 3.677, 21.748], [1.525, 5.334, 18.926], [5.771, 3.657, 19.663], [9.918, 5.426, 21.454], [3.827, 9.706, 16.912], [1.941, 8.923, 21.26], [3.142, 1.063, 18.06], [5.764, 10.918, 19.632], [4.333, 10.906, 15.406], [7.189, 8.925, 21.254], [8.6, 6.521, 17.652], [9.916, 8.927, 21.448], [0.781, 7.168, 19.55], [1.944, 5.428, 21.266], [8.447, 8.926, 22.836], [3.197, 1.918, 22.845], [9.765, 9.605, 18.408], [4.218, 9.173, 18.828], [7.191, 5.433, 21.25], [1.319, 1.809, 18.529], [4.348, 10.668, 23.27], [8.328, 8.049, 18.869], [9.594, 10.676, 23.262], [8.444, 1.926, 22.833], [7.188, 1.926, 21.248], [0.68, 10.539, 19.621], [5.846, 7.219, 19.604], [9.917, 1.929, 21.449], [4.661, 1.919, 21.448], [3.602, 8.154, 15.551], [3.279, 6.512, 19.116], [4.666, 5.422, 21.457], [3.197, 8.918, 22.845], [5.836, 8.973, 17.037], [5.81, 7.561, 15.473], [8.444, 5.426, 22.837], [1.238, 7.643, 15.99], [5.779, 10.672, 21.737], [-0.095, 0.851, 17.446], [8.006, 10.465, 18.276], [1.953, 8.92, 17.535], [1.941, 1.93, 21.26], [4.665, 8.92, 21.454], [10.159, 5.304, 17.842], [7.154, 7.177, 23.216], [8.961, 3.45, 16.086], [0.535, 7.176, 21.745], [5.784, 7.172, 21.742], [3.2, 5.419, 22.85], [0.119, 4.406, 15.914], [5.98, 2.242, 17.391], [0.681, 2.182, 11.745], [0.703, 3.514, 19.538], [3.62, 6.296, 12.459], [4.264, 3.518, 15.039], [0.199, 1.093, 15.142], [8.996, 8.078, 14.184], [6.639, 4.181, 15.564], [10.501, 6.282, 15.089], [6.771, 8.931, 14.567], [4.351, 1.857, 14.049], [8.124, 2.946, 18.842], [7.011, 0.083, 12.075], [1.934, 5.739, 16.822], [6.98, 0.465, 15.936], [9.967, 8.255, 16.88], [2.86, 9.49, 13.454], [0.862, 8.981, 14.597], [1.43, 3.061, 16.818], [3.35, 4.289, 16.546]]}, "run_times": ["melt and quench of 2 cells with the learned potential PET-MAD, 64 runs (161 atoms): 1,983 to 5,101 s each on 4 vCPUs (AMD EPYC, Intel Xeon).", "r²SCAN relaxation, 127 runs (161 atoms): 94 to 748 s each on 16 vCPUs (AMD EPYC, Intel Xeon).", "HSE06 single point, 4 runs (161 atoms): 388 to 964 s each on 16 vCPUs (AMD EPYC, Intel Xeon)."]}